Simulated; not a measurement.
{"formula": "Pd5Te6", "space_group": "C2/m", "property": "plasma frequency and Fermi velocity", "method": {"name": "r²SCAN", "program": "The DFT code and BoltzTraP2 26.3.1", "known_error": "In our tests on 28 metals, its plasma frequencies missed the measured ones by 13% in the median and were mostly too high, most of all in the magnets Fe and FeSn, at 1.7 and 2.6 times the measured."}, "notes": ["BoltzTraP2 interpolated the bands from 4906 irreducible k-points. The sums over the Fermi surface are at 300 K, without spin–orbit coupling. The plasma frequency is Drude's, unscreened. All electrons are taken to have one mean free path λ, which isn't calculated. Correlations that make electrons heavier are left out."], "structure": {"cell": {"a": 6.921, "b": 11.769, "c": 6.808, "beta": 109.24}, "sites": [["Pd", "2a", 0, 0, 0], ["Pd", "4g", 0, 0.338, 0], ["Pd", "4h", 0, 0.1716, 0.5], ["Te", "4i", 0.2378, 0, 0.7619], ["Te", "8j", 0.2319, 0.1764, 0.2401]], "relaxed_in": "r²SCAN", "starting_structure": "a calculated one from the Alexandria database"}, "values": {"plasma_frequency_eV": 4.2, "rms_fermi_velocity_1e5_m_per_s": 5.05, "resistivity_times_mean_free_path_1e-16_ohm_m2": 15.5, "lowest_plasma_frequency_eV": 4.03, "highest_plasma_frequency_eV": 4.37, "resistivity_times_mean_free_path_along_best_axis_1e-16_ohm_m2": 14.3, "resistivity_times_mean_free_path_along_worst_axis_1e-16_ohm_m2": 16.9}, "ground_state": {"method": "r²SCAN", "program": "dft", "energy_above_hull_meV_per_atom": 76, "magnetic_order": "none"}, "notes_on_the_results": {"notes": ["The plasma frequency is 4.37 eV along b, 4.19 at 9° from [10−1] and 4.03 at 10° from [101], with a root mean square of 4.20. On their own k-mesh, these sums have 0.63 states per eV and atom at the Fermi level.", "The resistivity times λ is 14.3 × 10⁻¹⁶ Ω m² along b, 15.5 at 5° from [10−1] and 16.9 at 6° from [101], with a harmonic mean of 15.5."]}, "run_times": {"this_property": ["r²SCAN single point with band energies, 14 runs (11 atoms, 192 k-points): from 12 s (bands at 94 k-points) to 65 s (bands at 982 k-points) on 16 vCPUs (AMD EPYC), summing to 9.7 min.", "BoltzTraP2, band interpolation and Boltzmann transport, 4 runs (11 atoms): from 3 s (6 bands, 94 irreducible k-points) to 16 s (7 bands, 1,810 irreducible k-points) on 4 vCPUs (AMD EPYC), summing to 27 s.", "BoltzTraP2, band interpolation and Boltzmann transport (11 atoms, 7 bands, 4,906 irreducible k-points): 93 s on 32 vCPUs (AMD EPYC).", "Together these used 3.5 vCPU-hours."]}}